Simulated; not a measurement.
{"series": "Knocking atoms off Si(110), with one H on each top Si atom, then modified (added HCl: 3 in the cell, or 2.4 per nm²), along the normal", "what_changes": "the kicked atoms", "about": "These values are gathered from the members' own records, and the series may have further members that aren't given here. A pair of members is compared in the methods that have both. The methods disagree on it if two put it in opposite orders, each by more than any stated margin, and it's otherwise too close to tell if one is within that margin. Signs are counted likewise. A percentage is null where the mean size is within the margin. Agreement between methods doesn't show that they're right.", "quantities": [{"quantity": "the least kick that takes it off, in eV", "methods_and_checks": ["Molecular dynamics in r²SCAN in VASP, on few k-points, with each threshold found to within 3%. Where surfaces are compared, each has one site, chosen for its few bonds to the host, and beside a foreign atom if any is. It needn't be the easiest site. A group's atoms all get the same velocity, and the threshold for a recoil of just one of them could be quite different. A sample was searched again in other functionals. Three thresholds in r²SCAN were checked against electron-beam damage. A threshold's largest part is the energy to free an atom, which was checked by 24 elements' cohesive energies, without zero-point or spin–orbit terms. In r²SCAN those are a mean of 0.36 eV (6%) off, and the differences between elements 0.51 eV (25%), of which 94% have the right sign. The three thresholds meet the marks that were set beforehand, but those differences miss theirs, of 20%, so a comparison between elemental solids is rough."], "members": [{"member": "Cl from atom 89, with 1 bond to Si", "note": "Cl₂(SiH) leaves.", "r²SCAN": 7.14}, {"member": "H from atom 88, with 1 bond to Si", "r²SCAN": 3.93}, {"member": "SiHCl₂ from atom 70, with 1 bond to Si", "note": "SiHCl₂(SiH₂) leaves. Its own record lists doubts.", "r²SCAN": 6.12}]}, {"quantity": "the frozen removal energy, in eV", "methods_and_checks": ["In VASP, on few k-points. The energy to take the kicked atoms far away with every atom frozen, theirs and the slab's, as single points on the r²SCAN structure. The slab and the free atoms are each neutral, and each the lowest that a few starting spins led to. The other methods start from r²SCAN's electronic states, and only rVV10 has long-range dispersion. Nothing relaxes, so it's more than a desorption energy. It can't be measured."], "members": [{"member": "Cl from atom 89, with 1 bond to Si", "r²SCAN": 4.57, "r²SCAN+rVV10": 4.65, "PBEsol": 4.85, "RPBE": 4.3, "HSE06": 4.56}, {"member": "H from atom 88, with 1 bond to Si", "r²SCAN": 3.73, "r²SCAN+rVV10": 3.73, "PBEsol": 3.72, "RPBE": 3.56, "HSE06": 3.71}, {"member": "SiHCl₂ from atom 70, with 1 bond to Si", "note": "Its own record lists doubts.", "r²SCAN": 3.05, "r²SCAN+rVV10": 3.24, "PBEsol": 3.18, "RPBE": 2.69, "HSE06": 3.05}], "agreement": {"margin": 0.1, "all methods": {"on_each_member's_sign": {"agree": 3, "disagree": 0}, "on_each_pair's_order": {"agree": 3, "disagree": 0}}, "r²SCAN+rVV10 against r²SCAN": {"on_each_member's_sign": {"agree": 3, "disagree": 0}, "on_each_pair's_order": {"agree": 3, "disagree": 0}, "mean_difference": 0.09, "mean_absolute_difference_as_percent_of_the_mean_size": 2.4, "mean_absolute_difference_in_changes_between_members_as_percent_of_their_mean_size": 12.5}, "PBEsol against r²SCAN": {"on_each_member's_sign": {"agree": 3, "disagree": 0}, "on_each_pair's_order": {"agree": 3, "disagree": 0}, "mean_difference": 0.133, "mean_absolute_difference_as_percent_of_the_mean_size": 3.7, "mean_absolute_difference_in_changes_between_members_as_percent_of_their_mean_size": 19.1}, "RPBE against r²SCAN": {"on_each_member's_sign": {"agree": 3, "disagree": 0}, "on_each_pair's_order": {"agree": 3, "disagree": 0}, "mean_difference": -0.267, "mean_absolute_difference_as_percent_of_the_mean_size": 7.0, "mean_absolute_difference_in_changes_between_members_as_percent_of_their_mean_size": 12.5}, "HSE06 against r²SCAN": {"on_each_member's_sign": {"agree": 3, "disagree": 0}, "on_each_pair's_order": {"agree": 3, "disagree": 0}, "mean_difference": -0.01, "mean_absolute_difference_as_percent_of_the_mean_size": 0.3, "mean_absolute_difference_in_changes_between_members_as_percent_of_their_mean_size": 1.3}}}]}